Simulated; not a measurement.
{"formula": "Ti5AgGa3", "space_group": "P6_3/mcm", "property": "plasma frequency and Fermi velocity", "method": {"name": "r²SCAN", "program": "The DFT code and BoltzTraP2 26.3.1", "known_error": "In our tests on 28 metals, its plasma frequencies missed the measured ones by 13% in the median and were mostly too high, most of all in the magnets Fe and FeSn, at 1.7 and 2.6 times the measured."}, "notes": ["BoltzTraP2 interpolated the bands from 256 irreducible k-points. The sums over the Fermi surface are at 300 K, without spin–orbit coupling. The plasma frequency is Drude's, unscreened. All electrons are taken to have one mean free path λ, which isn't calculated. Correlations that make electrons heavier are left out.", "These are the figures of the magnetic order that is given, and can change much with that order.", "The remaining notes are on the crystal's structure and ground state.", "r²SCAN can give a metal moments that are too large, or that the real one lacks, and can choose the wrong order."], "caution": "The crystal's structure or ground state is in some doubt; see the notes after the results.", "values": {"plasma_frequency_eV": 2.11, "rms_fermi_velocity_1e5_m_per_s": 2.12, "resistivity_times_mean_free_path_1e-16_ohm_m2": 25.4, "lowest_plasma_frequency_eV": 1.48, "highest_plasma_frequency_eV": 2.99, "resistivity_times_mean_free_path_along_best_axis_1e-16_ohm_m2": 13.0, "resistivity_times_mean_free_path_along_worst_axis_1e-16_ohm_m2": 48.9, "spin_polarisation_of_current_percent": 7}, "structure": {"cell": {"a": 7.868, "c": 5.419}, "sites": [["Ti", "4d", "1/3", "2/3", 0], ["Ti", "6g", 0.3243, 0, 0.25], ["Ag", "2b", 0, 0, 0], ["Ga", "6g", 0.6526, 0, 0.25]], "relaxed_in": "r²SCAN", "starting_structure": "a calculated one from the Alexandria database"}, "ground_state": {"method": "r²SCAN", "program": "dft", "energy_above_hull_meV_per_atom": 71, "magnetic_order": "ferromagnetic"}, "notes_on_the_results": {"notes": ["The plasma frequency is 1.48 eV in the ab plane and 2.99 along c, with a root mean square of 2.11.", "The resistivity times λ is 48.9 × 10⁻¹⁶ Ω m² in the ab plane and 13.0 along c, with a harmonic mean of 25.4.", "The mean plasma frequency is 1.54 eV for the majority spin and 1.44 eV for the minority spin, which add in squares. In these sums the two spins have 0.26 and 0.35 states per eV and atom, with root-mean-square velocities of 2.39 and 1.90 × 10⁵ m/s. With one relaxation time, the current's spin polarisation is 7%, in favour of the majority spin.", "The remaining notes are on the crystal's structure and ground state.", "In its magnetic order, a distortion shifts atoms by up to 0.02 Å, which is averaged out in the structure that is given."]}, "run_times": {"this_property": ["r²SCAN single point with band energies, 5 runs (18 atoms, 432 k-points, spin-polarised): from 35 s (bands at 44 k-points) to 3.6 min (bands at 320 k-points) on 16 vCPUs, summing to 8.6 min.", "BoltzTraP2, band interpolation and Boltzmann transport, 3 runs (18 atoms, 21 bands): from 3 s (95 irreducible k-points) to 6 s (256 irreducible k-points) on 4 vCPUs (AMD EPYC), summing to 15 s.", "Together these used 2.3 vCPU-hours."]}}